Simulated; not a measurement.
{"material": "amorphous C₅₆B₄₄ at 2.501 g/cm³", "nominal_atomic_percent": {"B": 44.0, "C": 56.0}, "how_its_cells_were_made": "Learned potentials (NEPs) cooled 6 melts of about 100 atoms (starting temperature 3600 to 3900 K) at 7.8 to 34 K/ps, at the stated density. Of several coolings of each, the amorphous one of lowest energy was annealed by the learned potential PET-MAD. The amorphous ones were 6 from NEP89. VASP, in r²SCAN+rVV10 without spin, then relaxed each glass's atoms at 0 K. Springs hindered gas molecules from forming while it was hot. The density is an input. So fast a quench leaves far more dangling bonds than a real film has, and the composition may really crystallise or unmix.", "cell": "Number 5 of 6. One cell's values scatter about the glass's.", "atoms_in_the_cell": {"B": 44, "C": 56}, "structure": {"method": "A learned potential's quench, last relaxed in r²SCAN+rVV10 by our DFT code.", "cubic_cell_side_angstrom": 9.135, "positions_angstrom": {"B": [[7.96, 5.36, 3.5], [7.76, 6.09, 8.13], [5.56, 0.5, 5.19], [7.32, 8.48, 8.8], [7.77, 1.22, 7.28], [0.97, 6.78, 4.15], [0.42, 0.1, 5.48], [0.26, 4.78, 2.8], [4.55, 7.91, 6.93], [5.19, 5.35, 6.54], [6.87, 3.02, 6.57], [2.49, 8.59, 1.83], [6.84, 3.87, 4.47], [7.13, 0.98, 3.04], [6.22, 0.8, 7.88], [6.28, 1.94, 0.44], [0.18, 7.11, 1.79], [1.63, 1.62, 7.39], [2.0, 2.8, 3.11], [3.0, 0.28, 7.22], [5.18, 8.95, 2.74], [5.85, 0.19, 0.28], [5.5, 6.65, 4.77], [3.95, 1.61, 4.02], [4.23, 1.48, 6.95], [0.32, 9.03, 2.87], [1.28, 5.62, 6.92], [9.13, 4.81, 5.59], [2.21, 2.58, 0.37], [0.5, 4.57, 8.89], [3.08, 3.82, 6.41], [8.03, 1.05, 5.62], [4.84, 2.07, 2.0], [2.62, 6.25, 2.43], [0.07, 2.27, 3.61], [2.4, 2.85, 5.26], [2.76, 4.98, 4.96], [0.69, 8.36, 7.48], [8.78, 1.68, 8.65], [8.73, 2.33, 1.76], [2.5, 7.17, 8.65], [0.67, 0.21, 0.25], [2.08, 0.07, 4.76], [3.28, 4.92, 0.37]], "C": [[0.66, 8.36, 4.25], [2.04, 4.08, 9.02], [7.72, 6.89, 1.58], [4.87, 2.74, 0.53], [2.07, 4.28, 7.46], [7.1, 6.38, 2.72], [1.59, 2.99, 6.65], [7.82, 2.51, 0.53], [8.6, 9.13, 8.29], [0.95, 8.48, 1.51], [7.28, 2.44, 5.1], [8.62, 1.15, 2.7], [4.54, 7.2, 0.88], [7.64, 5.15, 5.04], [7.02, 7.14, 0.32], [8.16, 3.74, 8.81], [6.72, 6.44, 7.01], [8.83, 2.4, 5.08], [4.72, 4.16, 0.41], [5.85, 5.01, 0.2], [0.16, 5.91, 8.19], [1.23, 1.56, 8.91], [3.43, 8.34, 8.19], [5.63, 6.53, 0.05], [4.51, 0.17, 4.13], [4.77, 7.51, 2.37], [3.27, 3.7, 3.14], [5.48, 3.76, 6.67], [3.2, 6.42, 0.71], [5.57, 3.95, 3.64], [1.27, 5.64, 5.23], [5.23, 0.28, 6.69], [4.35, 2.97, 6.65], [1.16, 6.95, 7.86], [4.98, 5.18, 3.29], [4.52, 2.91, 3.36], [3.28, 7.67, 2.92], [7.15, 4.81, 8.85], [3.41, 8.26, 4.39], [4.06, 7.3, 5.44], [5.64, 6.48, 3.13], [5.99, 0.87, 1.92], [3.5, 5.07, 3.12], [5.43, 6.7, 7.61], [6.83, 1.08, 4.57], [3.97, 5.87, 5.58], [1.54, 0.25, 6.55], [3.56, 1.85, 0.86], [0.63, 3.28, 2.54], [4.41, 8.62, 0.25], [2.39, 1.65, 4.25], [0.14, 3.3, 6.19], [1.0, 6.13, 2.67], [6.68, 6.13, 5.63], [8.24, 3.02, 7.35], [3.46, 0.4, 0.95]]}}, "density": {"method": "It's an input.", "g_per_cm3": 2.5}, "pressure": {"method": "The static pressure at that density, in r²SCAN+rVV10 by our DFT code.", "known_error": "It was within 1.5 GPa of VASP's in 19 films. It depends on the quench, and isn't a prediction of a deposited film's stress.", "gpa": -1.4}, "thermal_conductivity": {"method": "Calculated by the harmonic theory of Allen and Feldman, in r²SCAN+rVV10 without spin, by our plane-wave PAW DFT code. That relaxed the cell's atoms again at its volume, to 0.003 eV/Å, and found its force constants by perturbation theory, at 500 eV and the k-point (¼, ¼, ¼). They were interpolated to 4×4×4 wavevectors. The long-ranged forces of the Born charges are left out in this cell, where the filled and empty levels at that k-point, which may be a defect's, lie within 0.5 eV, and the levels there are smeared by 0.05 eV. A mode's diffusivity sums its couplings to the others by the heat flux, and we gave that sum's delta function a Gaussian's standard deviation of 2.4 meV, which is four spacings of the lower half of the modes. The modes have Bose–Einstein statistics, and the structure is frozen at every temperature. Anharmonicity, the long free paths of sound waves, any electrons' heat and a film's interfaces are left out.", "known_error": "It failed its check, and can read far too low. For 17 films of silicon nitride, silicon and carbon at room temperature, it gave a median 0.7 of the measured value, and 0.4 to 1.0 for eight in ten. It told them apart no better than one constant does. Hydrogenated silicon came out at a third of the measured value, and a bulk diamond-like carbon at under a tenth. Three carbon films read 0.8 to 1.5 at room temperature, and 0.4 to 0.9 at 100 K.", "cautions": ["Some of these results are doubtful; see the notes after them."], "at_300_k_w_per_m_k": 1.87, "along_x_y_and_z_at_300_k_w_per_m_k": [2.08, 2.05, 1.5], "by_temperature_w_per_m_k": {"100 K": 0.471, "150 K": 0.876, "200 K": 1.27, "250 K": 1.6, "300 K": 1.87, "400 K": 2.26, "500 K": 2.51, "600 K": 2.66}, "notes_on_the_results": {"cautions": ["In this cell, halving or doubling the Gaussian changes the value at 100 K by 31%."]}}, "run_times": ["r²SCAN+rVV10 relaxation, perturbation theory and Allen–Feldman sums in our DFT code (100 atoms): 277 s on 16 vCPUs (AMD EPYC)."]}